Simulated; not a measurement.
{"formula": "CsHoZnTe3", "space_group": "Cmcm", "property": "electronic permittivity and Born charges", "method": {"name": "HSE06 perturbation theory, with the ions held, on the structure from r²SCAN+rVV10", "program": "our DFT code", "known_error": "In our tests of HSE06 on 19 crystals without moments, the electronic permittivity was typically 2% from the measured one, and at worst 35% too low, but no tested crystal had 4f in the core."}, "notes": ["The indices and the reflectance, at normal incidence, hold well below the gap and above the vibrations, and the polarisability is by Clausius and Mossotti's relation. A single permittivity is a mean over directions, and the single index and the reflectance follow from the mean electronic permittivity. The principal indices are listed lowest first, and the birefringence is their spread.", "Tensors have x along a and y in the plane of a and b, and a Born tensor is that of the atom at its site's listed position, with a row for each direction of the field. An element's sites are numbered in the structure's order.", "The structure's stability wasn't tested in HSE06.", "The values leave out spin–orbit coupling.", "The remaining notes are on the crystal's structure and ground state.", "Ho is calculated as trivalent, with its 4f electrons held in the core, so their moment and levels are left out. Its PAW file is pslibrary's, regenerated with an added f projector that was set by agreement with VASP.", "The gap in r²SCAN+rVV10 is typically 20 to 30% too narrow, by our tests.", "With spin–orbit coupling a gap in r²SCAN+rVV10 is usually too narrow, so it needn't be nearer the real one than the gap without.", "The ground state's values with spin–orbit coupling are our DFT code's without it, plus the changes that VASP finds in r²SCAN, since our DFT code can't add it with our PAW files that hold 4f electrons in the core."], "caution": "Some of these results are doubtful; see the notes after them.", "structure": {"cell": {"a": 4.364, "b": 16.744, "c": 11.568}, "sites": [["Cs", "4c", 0, 0.2554, 0.25], ["Ho", "4a", 0, 0, 0], ["Zn", "4c", 0, 0.5402, 0.25], ["Te", "4c", 0, 0.9419, 0.25], ["Te", "8f", 0, 0.3775, 0.5562]], "relaxed_in": "r²SCAN+rVV10", "starting_structure": "a measured one from the Crystallography Open Database"}, "values": {"electronic_permittivity": 5.92, "refractive_index": 2.43, "principal_refractive_indices": [2.174, 2.545, 2.56], "birefringence": 0.386, "reflectance_below_the_gap": 0.174, "electronic_polarisability_Å3_per_formula_unit": 31.3, "electronic_permittivity_tensor": [[6.48, 0, 0], [0, 4.73, 0], [0, 0, 6.56]], "born_charges_e": [{"site": "Cs", "mean": 1.46, "tensor": [[1.12, 0, 0], [0, 1.96, 0], [0, 0, 1.3]]}, {"site": "Ho", "mean": 3.51, "tensor": [[4.37, 0, 0], [0, 1.64, 0.41], [0, 0.46, 4.51]]}, {"site": "Zn", "mean": 1.56, "tensor": [[1.99, 0, 0], [0, 0.77, 0], [0, 0, 1.92]]}, {"site": "Te1", "mean": -2.23, "tensor": [[-2.28, 0, 0], [0, -1.17, 0], [0, 0, -3.22]]}, {"site": "Te2", "mean": -2.15, "tensor": [[-2.6, 0, 0], [0, -1.6, 0.07], [0, 0.11, -2.25]]}]}, "ground_state": {"method": "r²SCAN+rVV10", "program": "our DFT code", "energy_above_hull_meV_per_atom": 0, "magnetic_order_without_4f_moments": "none"}, "notes_on_the_results": {"notes": ["The field's k-mesh was a little too coarse. So HSE06's response is corrected by two thirds of the change that r²SCAN shows from that mesh to a converged one, since HSE06's electronic permittivity changed by about that share in our tests. Uncorrected, the mean electronic permittivity is 5.88.", "The remaining notes are on the crystal's structure and ground state.", "The ground state's band edges weren't searched for again with spin–orbit coupling, so its gap with that may be too wide."]}, "run_times": {"this_property": ["Our DFT code, HSE06 single point (12 atoms, 12 k-points): 85 s on 16 vCPUs (AMD EPYC).", "Our DFT code, HSE06 DFPT permittivity and Born charges with their ground state, 2 runs (12 atoms): 13 min (12 k-points) and 4.2 h (60 k-points) on 32 vCPUs (AMD EPYC).", "Our DFT code, r²SCAN DFPT permittivity and Born charges with their ground state (12 atoms, 12 k-points): 5.1 min on 4 vCPUs (AMD EPYC).", "Our DFT code, r²SCAN DFPT permittivity and Born charges with their ground state, 2 runs (12 atoms): 3.5 min (60 k-points) and 4.5 min (48 k-points, 768-point k-mesh for the field's response in a reduced basis) on 16 vCPUs (AMD EPYC).", "Together these used 145 vCPU-hours."]}}